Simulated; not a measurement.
{"formula": "Ca5As3", "space_group": "P6_3/mcm", "property": "band gap", "method": {"name": "HSE06, without phonons or spin–orbit coupling", "program": "dft", "known_error": "In our tests HSE06 closed several narrow gaps, of up to 0.3 eV, and an optical one of 0.75 eV. A zero can also be false where the real crystal has a lower symmetry."}, "notes": ["The remaining notes are on the crystal's structure and ground state.", "r²SCAN+rVV10 can give a metal moments that are too large, or that the real one lacks, and can choose the wrong order."], "structure": {"cell": {"a": 8.458, "c": 6.722}, "sites": [["Ca", "4d", "1/3", "2/3", 0], ["Ca", "6g", 0.2538, 0, 0.25], ["As", "6g", 0.6106, 0, 0.25]], "relaxed_in": "r²SCAN+rVV10", "starting_structure": "a calculated one from the Materials Project"}, "values": {"band_gap_eV": 0.0}, "ground_state": {"method": "r²SCAN+rVV10", "program": "dft", "energy_above_hull_meV_per_atom": 0, "band_gap_eV": 0.0, "magnetic_order": "ferromagnetic"}, "notes_on_the_results": {"notes": ["The valence and conduction bands overlap, by at least 0.26 eV.", "It isn't counted as a half-metal in HSE06: the majority spin has a gap of 0.52 eV, but the Fermi level lies at or beyond its lower edge."]}, "run_times": {"this_property": ["HSE06 single point with band energies (16 atoms, 4×4×4 k-mesh, bands at 3 k-points, spin-polarised): 6.8 min on 16 vCPUs (AMD EPYC)."]}}